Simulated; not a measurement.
{"formula": "BeAl2O4", "space_group": "Pnma", "property": "an insulator's optical gap, which is its quasiparticle gap less the exciton's binding", "method": {"name": "G₀W₀ with the Bethe–Salpeter equation, starting from the crystal as relaxed in r²SCAN", "program": "dft", "as_run": ["Optical gap by G₀W₀ and the Bethe–Salpeter equation, in the DFT code, from r²SCAN's states on its structure from r²SCAN. Spin–orbit coupling, phonons and the ions' screening are left out."], "by_quantity": ["optical gap: G₀W₀ and the Bethe–Salpeter equation, for the lowest exciton, which may be dark or indirect"], "in_general": "The lowest singlet exciton's binding energy is taken off G₀W₀'s gap from r²SCAN, which copper can make 1 eV too low. Spin–orbit coupling, phonons and the ions' screening are left out. The result missed 45 measured optical gaps above 3 eV by 0.4 eV on average, against HSE06's 0.8. It was 0.3 eV too high in d⁰ and f⁰ oxides under 5 eV, probably partly because our basis is incomplete, and averaged 0.3 too low above 5 eV. The DFT code calculates the quasiparticle levels and solves the equation. Our own scripts extrapolate both in k-points and basis, subtract the binding from the gap, and use the Wannier–Mott formula for an exciton that is too wide.", "caveats": ["No parameter was fitted to measurement, but r²SCAN is G₀W₀'s usual start here because it came nearest to measured gaps in tests, which may have included this crystal."]}, "notes": ["Optical gap by G₀W₀ and the Bethe–Salpeter equation, in the DFT code, from r²SCAN's states on its structure from r²SCAN. Spin–orbit coupling, phonons and the ions' screening are left out."], "values": {"optical_gap_by_G₀W₀_and_the_Bethe–Salpeter_equation_in_eV": 9.43, "energy_of_the_lowest_direct_exciton_by_G₀W₀_and_the_Bethe–Salpeter_equation_in_eV": 9.43, "excess_of_the_least_direct_gap_over_the_band_gap_by_G₀W₀_before_the_exciton_in_eV": 0, "binding_energy_of_the_exciton_that_the_optical_gap_counts_in_eV": 0.55, "band_gap_by_G₀W₀_before_the_exciton_in_eV": 9.98, "is_found_to_have_a_dark_or_weak_lowest_exciton_with_no_bright_line_within_0.4_eV_(counted_as_no_if_its_brightness_isn't_calculated)": false}, "structure": {"cell": {"a": 9.403, "b": 5.473, "c": 4.422}, "sites": [["Be", "4c", 0.0925, 0.25, 0.4328], ["Al", "4a", 0, 0, 0], ["Al", "4c", 0.2726, 0.25, 0.9949], ["O", "4c", 0.0903, 0.25, 0.7868], ["O", "4c", 0.4333, 0.25, 0.241], ["O", "8d", 0.1632, 0.0157, 0.2568]], "relaxed_in": "r²SCAN", "starting_structure": "a measured one from the Crystallography Open Database"}, "notes_on_the_results": {"notes": ["Band gap by G₀W₀: 9.98 eV, direct, at Γ.", "On r²SCAN's bands, all moved by one shift, the equation binds the lowest singlet exciton by 0.57 eV below the least direct gap, with an electronic permittivity of 2.76 in the random-phase approximation, after numerical corrections to the 0.63 and 0.57 eV that meshes of 64 and 128 k-points give. On G₀W₀'s own levels, by a run on a coarse mesh, that becomes 0.55 eV.", "The lowest singlet is bright.", "Optical gap: 9.43 eV, with a numerical error of about 0.09 eV."], "on_the_method": {"uncertainty_of_the_calculation": {"optical gap": "0.09 eV"}}}, "run_times": {"this_calculation": ["G₀W₀@r²SCAN quasiparticle energies with their ground state, 4 runs (28 atoms): from 68 s (4 k-points, 581 bands, 100 eV screening cutoff) to 11 min (4 k-points, 1,195 bands, 165 eV screening cutoff) on 4 vCPUs (Intel Xeon), summing to 20 min.", "G₀W₀@r²SCAN quasiparticle energies with their ground state, 2 runs (28 atoms): 6.5 min (32 k-points, 581 bands, 100 eV screening cutoff) and 7.4 min (4 k-points, 2,266 bands, 260 eV screening cutoff) on 16 vCPUs (AMD EPYC).", "r²SCAN single point with band energies (28 atoms, 48 k-points, bands at 8 k-points): 8 s on 4 vCPUs (Intel Xeon).", "r²SCAN single point with band energies, 2 runs (28 atoms, 180 k-points): 8 s (bands at 16 k-points) and 10 s (bands at 53 k-points) on 16 vCPUs (Intel Xeon).", "r²SCAN DFPT permittivity and Born charges with their ground state (28 atoms, 48 k-points): 2.4 min on 16 vCPUs (Intel Xeon).", "BSE@r²SCAN singlet and triplet excitons with their ground state and RPA screening, 4 runs (28 atoms, 23 valence and 3 conduction bands, 183 empty bands in the screening, 50 eV screening cutoff): from 34 s (30 k-points) to 3.1 min (128 k-points) on 16 vCPUs, summing to 5.5 min.", "BSE@r²SCAN singlet and triplet excitons with their ground state and RPA screening (28 atoms, 30 k-points, 48 valence and 27 conduction bands, 596 empty bands in the screening, 110 eV screening cutoff): 1.9 min on 32 vCPUs (AMD EPYC).", "BSE@G₀W₀@r²SCAN singlet exciton with its quasiparticle energies and ground state (28 atoms, 64 k-points, 23 valence and 3 conduction bands, 517 empty bands in the screening, 100 eV screening cutoff): 41 min on 16 vCPUs (Intel Xeon).", "Together these used 19 vCPU-hours."]}}